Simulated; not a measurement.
{"property": "capture of carriers at a defect's level", "host": "zinc-blende GaAs", "formula": "GaAs", "space_group": "F-43m", "defect": "an interstitial Mo", "symbol": "Mo_i", "level": "(+1/0)", "series": ["Capture at the levels of Mo_i in zinc-blende GaAs", "Capture at the (+1/0) level of Mo_i in zinc-blende GaAs, alone and with a neighbouring defect", "Capture at the (+1/0) level of interstitials in zinc-blende GaAs", "Capture at the (+1/0) level of interstitial Mo, in several hosts"], "method": "Every value is calculated by DFT, and not measured, in our plane-wave PAW DFT code. Each is under its method's name: the screened hybrid HSE06; DD-r²SCAN, which is r²SCAN with a share of 1/ε∞ = 0.086 of unscreened exact exchange; the middle-range hybrid HISS; or plain r²SCAN, whose gap is too narrow. The cell has 216 sites, on r²SCAN's lattice, with one mean-value k-point and smooth cutoffs centred on 300 eV (HSE06 and HISS) and 450 eV (DD-r²SCAN and r²SCAN). The defect's runs and the band edges take large frozen cores for As. Each charge's start came from a search of many sites, shapes and spins in r²SCAN and HSE06. HSE06 relaxed those starts. To find two states that a downhill path joins, one charge's structure is then given the other charge and relaxed. Each method relaxed both states at those spins, and followed each along the line through the minima, with closed shells kept unpolarised. Lower electronic states were searched for at both minima's structures, and not at the other points. The points take a looser SCF tolerance than the default, which moved a test's energy by under 0.2 meV. Where the carrier leaves its orbital on the defect, the difference of the two curves is extended as a straight line. Levels have Kumagai and Oba's correction (Phys. Rev. B 89, 195205), and count from that method's own band edges. The ions beyond the cell are added, as a second vibration that a point charge displaces, to the relaxation energies, Huang–Rhys factors, light, barriers and cross-sections. Cross-sections follow Alkauskas, Yan and Van de Walle (Phys. Rev. B 90, 075202), on each method's anharmonic curves. All take HSE06's electron–phonon coupling with the bands within 26 meV of the edge, uncorrected for the cell's charge, and a point charge's Sommerfeld factor at HSE06's harmonic mean mass. That analysis is by our own code. There is no spin–orbit coupling, dispersion term, vibrational entropy or narrowing of the gap by vibrations.", "lab_check": {"result": "This kind missed most of the marks that were set before it was compared with measurements. Only its levels passed. The figures are HSE06's, mostly for Si, Ge and GaN, and no gate oxide or silicon nitride was checked.", "levels": "Passed in HSE06 and DD-r²SCAN, and missed in the other two. 55 of 57 were found, and missed by 0.13 eV on average (10% of the gap), and by up to 0.67. DD-r²SCAN's missed by 0.13, HISS's by 0.18 and r²SCAN's by 0.28. Differences within a host missed by 0.14 eV, which is 90% of their mean size, though those over 0.2 eV had the right sign in 93% of pairs. The only three in oxides (Ga₂O₃ and ZnO) were all about 0.4 eV too shallow (34 to 71% of their depth). HSE06's gaps of GaN and AlN are 8% too narrow, and the other hybrids' 5 to 16% too wide. Oxides' gaps may be further off.", "relaxation_energies": "Missed. 20 were too large by 0.17 eV on average (53% of the measured mean), as an offset and not a factor, and the other hybrids' were larger still. In GaN about 0.07 eV of that comes from how the measured ones are defined. Changes within a host were good to 28%, and those over 0.1 eV had the right sign in 96% of pairs. Ten phonon energies were 37% too low, largely as they leave out the ions beyond the cell.", "light": "Missed. All 16 energies were too low, by 0.45 eV on average (17%; DD-r²SCAN's missed by 12% and HISS's by 11%) and by up to 1.3 in ZnO, though changes over 0.2 eV within a host all had the right sign. Ten widths in GaN were within 11% on average, but their order was unreliable.", "cross_sections": "Missed badly. 30 of 44 got a value. The 16 that release under three times their relaxation energy were off by a median factor of 10, and by up to 10⁵. The other 14 were off by a median factor of about 6,000, and by up to 10¹⁰ or more, nearly all too low, as were all 7 at attractive centres.", "barriers": "Missed. The cross-sections' own had a value for only 11, which missed by 0.02 eV on average, or as much as their size. Of the 16 classical barriers on the curves, 8 were under 0.1 eV, and the rest were 0.12 to 2.3 eV. So a high barrier or a small cross-section here doesn't show that the real capture is slow."}, "known_error": "A random sample, of 69 levels of 25 defects, was repeated in HSE06 in a cell about twice as large, at one k-point. In gaps over 2 eV the levels moved by 0.3% of the gap on average, the relaxation energies by 1.5% of their mean and the barriers by 5% of theirs. In narrower gaps those were 1.3%, 7% and 27%, the last mostly in a few cases. Cross-sections typically moved under twofold, but at worst by over 10⁵ (in Ge). By the later, fuller set of those repeats, about one in nine distances between the minima, and one in seven Huang–Rhys factors, moved by 10% or more. Searching 26 crossings in all coordinates changed their barriers by about 20% of their mean, and lowered 5 by over 0.1 eV. In a small cell, VASP's HSE06 repeated 172 sums of the two relaxation energies to 0.3% of their mean in the wider gaps, and to 0.5% in the narrower. In one more it ended in another electronic state, and was 55% higher. A barrier that rests on an extended curve is rough. Searching 47 defects again, with three times the random moves, found a state that was over 0.1 eV lower at 5 of their 154 stable charges (3%), all in oxides.", "definitions": "Q is the mass-weighted distance along the straight line from the higher charge's minimum (x = 0) to the lower's (x = 1). A charge's relaxation energy is its energy at the other's structure above its own minimum. Its phonon energy is from the cell's curvature along Q about that minimum, and its Huang–Rhys factor counts the phonons in its relaxation. A barrier on the curves is the least classical energy at which the two states meet, with the carrier at its band's edge. Tunnelling or a crossing off the line can make a real activation energy far lower, and a repulsive centre's field adds to it. Marcus's is (released − λ)²/4λ, for the mean relaxation energy λ, where the two are within twofold. A capture is inverted if it releases more than the final charge's relaxation energy. Light's energies are vertical ones, between the level and that band's edge. They're given where they lie in the gap and both charges keep the carrier on the defect, and don't show that it glows. A width is at half height, for a Gaussian. It takes one vibration along the line for all those in the cell, and so is narrower than they would give wherever soft and stiff ones both take part. A cross-section is for direct capture by many phonons alone, into one final structure, and is the coefficient over √(3kT/m), with the density-of-states mass. It leaves out capture through excited or hydrogen-like states, other vibrations, Auger capture and light, so a real one can be far larger. The carrier is taken to be in its band, though many oxides trap holes by themselves. A host's atom between the sites, with an empty site beside it, has sometimes just swung aside by about 1 Å, with its bonds whole. A small v is a vacancy.", "notes_with_values_in_HSE06_unless_they_name_another_method": ["Some of these results are doubtful; see the notes after them."], "band_gap_eV": {"HSE06": 1.35, "DD-r²SCAN": 1.35, "HISS": 1.72, "r²SCAN": 0.96}, "level_above_valence_band_eV": {"HSE06": 0.86, "DD-r²SCAN": 0.85, "HISS": 1.1, "r²SCAN": 0.63}, "distance_between_the_minima_u½Å": {"HSE06": 2.55, "DD-r²SCAN": 2.55, "HISS": 2.4, "r²SCAN": 2.57}, "longest_move_of_an_atom_Å": {"HSE06": 0.14, "DD-r²SCAN": 0.14, "HISS": 0.14, "r²SCAN": 0.14}, "part_of_each_relaxation_energy_from_ions_beyond_the_cell_eV": 0.01, "states": [{"charge": 1, "net_spin_μB": 1, "structure_in_HSE06": "One Mo lies between the sites, with 4 Ga at 2.57 to 2.71 Å and 6 As at 2.79 to 2.88 Å.", "relaxation_energy_eV": {"HSE06": 0.17, "DD-r²SCAN": 0.17, "HISS": 0.18, "r²SCAN": 0.15}, "phonon_energy_meV": {"HSE06": 13, "DD-r²SCAN": 14, "HISS": 15, "r²SCAN": 13}, "Huang_Rhys_factor": {"HSE06": 12.0, "DD-r²SCAN": 12.0, "HISS": 12.0, "r²SCAN": 11.0}}, {"charge": 0, "net_spin_μB": 0, "structure_in_HSE06": "One Mo lies between the sites, with 4 Ga at 2.55 to 2.57 Å and 6 As at 2.85 to 2.86 Å.", "relaxation_energy_eV": {"HSE06": 0.16, "DD-r²SCAN": 0.17, "HISS": 0.17, "r²SCAN": 0.16}, "phonon_energy_meV": {"HSE06": 15, "DD-r²SCAN": 15, "HISS": 16, "r²SCAN": 14}, "Huang_Rhys_factor": {"HSE06": 10.0, "DD-r²SCAN": 11.0, "HISS": 10.0, "r²SCAN": 10.0}}], "electron_capture": {"reaction": "Mo_i(+1) + e⁻ → Mo_i(0)", "centre": "attractive", "energy_released_eV": {"HSE06": 0.49, "DD-r²SCAN": 0.5, "HISS": 0.61, "r²SCAN": 0.33}, "barrier_on_the_curves_eV": {"HSE06": 0.27, "DD-r²SCAN": 0.24, "HISS": 0.49, "r²SCAN": 0.06}, "Marcus's_barrier_eV": {"HSE06": 0.16, "DD-r²SCAN": 0.17, "HISS": 0.26, "r²SCAN": 0.05}, "emitted_light_eV": {"HSE06": 0.33, "DD-r²SCAN": 0.34, "HISS": 0.44, "r²SCAN": 0.17}, "its_width_at_0_K_eV": {"HSE06": 0.11, "DD-r²SCAN": 0.12, "HISS": 0.12, "r²SCAN": 0.11}, "absorbed_light_that_frees_the_carrier_eV": {"HSE06": 0.66, "DD-r²SCAN": 0.67, "HISS": 0.8, "r²SCAN": 0.48}, "doubts_on_the_cross_section": "In HSE06 the capture releases over three times its relaxation energy, where one vibration gives far too little, and other routes usually take over. The coupling is that of one of several orbitals of nearly the same energy, so the carrier's own may differ. An attractive centre often captures much faster through its hydrogen-like states.", "direct_multiphonon_cross_section_at_300_K_cm²": {"HSE06": 5.2e-18, "DD-r²SCAN": 8.5e-18, "HISS": 4.3e-20, "r²SCAN": 1.3e-15}, "its_range_among_the_hybrids_in_decades": 2.3, "in_HSE06": {"coupling_eV_per_u½Å": 0.0062, "coupling_taken_at": "Mo_i(0)", "Sommerfeld_factor_at_300_K": 3.2, "coefficient_at_300_K_cm³_per_s": 2.5e-10, "cross_section_cm²": {"150 K": 3e-19, "450 K": 2.7e-17}, "its_activation_energy_near_300_K_eV": 0.11}}, "hole_capture": {"reaction": "Mo_i(0) + h⁺ → Mo_i(+1)", "centre": "neutral", "energy_released_eV": {"HSE06": 0.86, "DD-r²SCAN": 0.85, "HISS": 1.1, "r²SCAN": 0.63}, "barrier_rests_on_an_extended_curve_in": "HSE06, DD-r²SCAN, HISS and r²SCAN", "barrier_on_the_curves_eV": {"HSE06": 0.93, "DD-r²SCAN": 0.89, "HISS": 1.51, "r²SCAN": 0.46}, "Marcus's_barrier_eV": {"HSE06": 0.74, "DD-r²SCAN": 0.69, "HISS": 1.2, "r²SCAN": 0.36}, "emitted_light_eV": {"HSE06": 0.69, "DD-r²SCAN": 0.68, "HISS": 0.92, "r²SCAN": 0.47}, "its_width_at_0_K_eV": {"HSE06": 0.12, "DD-r²SCAN": 0.12, "HISS": 0.13, "r²SCAN": 0.11}, "absorbed_light_that_frees_the_carrier_eV": {"HSE06": 1.02, "DD-r²SCAN": 1.01, "HISS": 1.28, "r²SCAN": 0.78}, "doubts_on_the_cross_section": "In HSE06 the capture releases over three times its relaxation energy, where one vibration gives far too little, and other routes usually take over.", "direct_multiphonon_cross_section_at_300_K_cm²": {"HSE06": "under 1e-24", "DD-r²SCAN": "under 1e-24", "HISS": "under 1e-24", "r²SCAN": 2.2e-21}, "in_HSE06": {"coupling_eV_per_u½Å": 0.002, "coupling_taken_at": "Mo_i(+1)", "Sommerfeld_factor_at_300_K": 1.0}}, "agreement_between_methods": {"the_level_lies": {"in the gap's upper half": "HSE06, DD-r²SCAN, HISS and r²SCAN"}, "the_lower_barrier_on_the_curves_is": {"the electron's": "HSE06, DD-r²SCAN, HISS and r²SCAN"}, "the_electron's_capture_is": {"inverted": "HSE06, DD-r²SCAN, HISS and r²SCAN"}, "the_hole's_capture_is": {"inverted": "HSE06, DD-r²SCAN, HISS and r²SCAN"}, "range_of_λ_among_the_hybrids_as_percent_of_its_mean": 8}, "atoms_in_HSE06": {"orbital_that_takes_the_carrier": "By Löwdin's projections at x = 0.5 and one k-point, which can make like atoms differ, it has 63% on Mo1 (mostly d), 6% on As1 (mostly p), 6% on As2 (mostly p) and 5% on As3 (mostly p), and 3% on the half of the atoms that is furthest from the defect.", "bonds_and_near_distances_that_change_most_Å_from_+1_to_0": ["Ga4–Mo1 2.715 → 2.567", "As1–Mo1 2.785 → 2.855", "As2–Mo1 2.786 → 2.856", "Ga3–As1 2.567 → 2.504", "Ga2–As2 2.567 → 2.504", "As3–Ga1 2.566 → 2.504"], "columns": "atom | place at x = 0, in Å from the defect's middle | move to x = 1, in Å | moments at x = 0 and 1, in μB | Bader charges likewise", "nearest_atoms": ["Mo1 | 0.00 0.00 0.00 | 0.00 0.00 0.00 | 0.74 0.00 | 0.46 0.29", "Ga1 | -1.44 1.51 -1.51 | -0.04 -0.03 0.03 | 0.01 0.00 | 0.74 0.75", "Ga2 | 1.52 1.51 1.45 | -0.04 -0.04 0.04 | 0.01 0.00 | 0.75 0.75", "Ga3 | 1.52 -1.45 -1.51 | -0.04 -0.04 0.04 | 0.01 0.00 | 0.75 0.75", "Ga4 | -1.57 -1.57 1.57 | 0.09 0.08 -0.08 | 0.02 0.00 | 0.76 0.75", "As1 | -0.03 -2.79 0.03 | 0.03 -0.07 -0.03 | 0.05 0.00 | -0.84 -0.86", "As2 | -0.03 -0.03 2.79 | 0.03 0.03 0.07 | 0.05 0.00 | -0.84 -0.86", "As3 | -2.79 -0.04 0.04 | -0.06 0.03 -0.03 | 0.04 0.00 | -0.84 -0.85", "As4 | 0.00 2.88 0.01 | 0.00 -0.03 0.00 | 0.00 0.00 | -0.86 -0.85", "As5 | 0.00 -0.01 -2.88 | 0.00 0.00 0.03 | 0.00 0.00 | -0.86 -0.85", "As6 | 2.88 -0.01 0.01 | -0.03 0.00 0.00 | 0.00 0.00 | -0.86 -0.86", "As7 | -2.93 -2.94 2.94 | 0.06 0.07 -0.07 | 0.02 0.00 | -0.77 -0.79"]}, "curves_in_HSE06": {"columns": "x | Q in u½Å | the cell's energy in eV above its own minimum, of Mo_i(+1) | of Mo_i(0). Brackets mark a point that the curve leaves out, as one charge's electrons are changing their state there or before it, and a dash one that wasn't obtained.", "points": ["-4.68 | -11.92 | 2.631 | (2.878)", "-3.42 | -8.72 | 1.404 | 1.823", "-2.16 | -5.51 | 0.579 | 1.061", "-0.98 | -2.50 | 0.127 | 0.494", "0.00 | 0.00 | 0.000 | 0.145", "0.25 | 0.64 | 0.009 | 0.085", "0.50 | 1.27 | 0.037 | 0.039", "0.75 | 1.91 | 0.084 | 0.010", "1.00 | 2.55 | 0.153 | 0.000", "1.94 | 4.93 | (0.418) | 0.168", "2.73 | 6.96 | – | 0.640", "3.47 | 8.83 | – | 1.438", "4.19 | 10.66 | – | 2.642"]}, "host_crystal": {"primitive_cell_Å": ["2.8340 -2.8341 0.0000", "-2.8340 0.0000 -2.8340", "2.8340 2.8341 0.0000"], "supercell_matrix": [[3, 6, 3], [3, 0, 3], [3, 0, -3]], "nearest_image_Å": 17, "means_over_directions_in_r²SCAN": {"optical_permittivity": 11.67, "static_permittivity": 13.6, "mean_longitudinal_optical_phonon_meV": 36}, "masses_of_one_band_and_valley_in_HSE06": {"electron": {"density_of_states": 0.061, "harmonic_mean": 0.061}, "hole": {"density_of_states": 0.58, "harmonic_mean": 0.13}}}, "notes_on_the_results": {"notes_with_values_in_HSE06_unless_they_name_another_method": ["In this host bonds that should be equal can come out slightly unequal. "]}, "run_times": ["HSE06 relaxation and search for lower electronic states in our DFT code, 3 runs (217 atoms): 43 to 59 s each on one H100.", "HSE06 in our DFT code: both charges' relaxations, the points of both curves, and the searches for lower electronic states (217 atoms): 383 s on one H100.", "HSE06 relaxation of the perfect supercell, and band edges in the primitive cell, in our DFT code (216 atoms): 13 s on one H200.", "HSE06 electron–phonon couplings with the band edges in our DFT code (217 atoms): 187 s on one H100.", "DD-r²SCAN in our DFT code: both charges' relaxations, the points of both curves, and the searches for lower electronic states (217 atoms): 704 s on one H100.", "DD-r²SCAN relaxation of the perfect supercell, and band edges in the primitive cell, in our DFT code (216 atoms): 23 s on one H100.", "HISS in our DFT code: both charges' relaxations, the points of both curves, and the searches for lower electronic states (217 atoms): 553 s on one H100.", "HISS relaxation of the perfect supercell, and band edges in the primitive cell, in our DFT code (216 atoms): 24 s on one H100.", "r²SCAN in our DFT code: both charges' relaxations, the points of both curves, and the searches for lower electronic states (217 atoms): 2,068 s on 32 vCPUs (AMD EPYC).", "r²SCAN relaxation of the perfect supercell, and band edges in the primitive cell, in our DFT code (216 atoms): 41 s on 32 vCPUs (AMD EPYC)."]}